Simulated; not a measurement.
{"material": "amorphous Ta₇₃Al₂₇ oxide", "family": "optical oxide films and glasses", "design": {"base": "Ta", "second": "Al", "second_percent": 27, "third": null, "third_percent": 0, "fourth": null, "fourth_percent": 0}, "nominal_atomic_percent": {"Al": 8.36, "O": 69.04, "Ta": 22.6}, "method": "One cell of this glass, which learned potentials quenched from the melt and DFT then relaxed. One cell's values scatter about the glass's. Springs kept the hot anions from pairing. So fast a quench leaves more disorder than a real glass has, and the composition may really crystallise or unmix. VASP then calculated the cells in r²SCAN+rVV10 at one k-point, without spin. A cell counts as relaxed if no force is over 0.15 eV/Å. A learned potential proposes how the ions follow a strain or a field, and directions in which it slides are pinned. That can leave one cell's modulus a fifth too high. The moduli are Voigt's averages, an upper bound. Neighbours are counted within 1.32 times the cation's usual distance to its three nearest anions, and their means are over the cations. The mean bond length averages each kind of bond's median. The formation energy is from the elements' crystals and molecules, whose runs had their own cutoff and k-meshes, with no correction. The electrons' responses are plain r²SCAN's. The spectrum is of independent electrons on a finer mesh, with the empty bands raised by HSE06's shift. Tauc's line is fitted where α is 30,000 to 200,000 per cm, and no gap is given where it ends well below the cells' lowest transitions. The index is at 633 nm, from ε∞ in a finite field, with that spectrum's dispersion.", "check_against_measurements": {"summary": "Against measurements on dense films and bulk glasses of oxides and oxynitrides, this method's mean error, and its root-mean-square error in a change, were: density 1% low and 5% (45 cases); Young's modulus 18% low and 21% (29 cases); index 1% high and 3% (34 cases); dielectric constant κ 3% low and 37% (76 cases); Tauc gap 13% low and 23% (31 cases, and 1 with no value). Over amorphous materials of all sorts, they were 1% high and 2% for 50 bond lengths, and 1% high and 13% for 53 coordination numbers. No formation energy or thermal conductivity was compared.", "properties": {"density": {"bar": "met", "least_change_taken_as_resolved": "12%"}, "Young's modulus": {"bar": "missed, with an error in a change of 21% (23% among films), against a bar of 11% and 64% for predicting no change", "least_change_taken_as_resolved": "26%"}, "refractive index": {"bar": "missed, with an error in a change of 4.1% among films, against a bar of 3.5% and 19% for predicting no change", "least_change_taken_as_resolved": "7%"}, "dielectric constant κ": {"bar": "missed, with an error in a change of 37% (45% among films), against a bar of 15% and 90% for predicting no change", "least_change_taken_as_resolved": "57%"}, "Tauc gap": {"bar": "missed, with an error in a change of 23%, against a bar of 9% and 39% for predicting no change", "least_change_taken_as_resolved": "26%"}, "mean bond length": {"bar": "missed, with an error in a change of 2.7% among films, against a bar of 2% and 22% for predicting no change", "least_change_taken_as_resolved": "4%"}, "mean coordination number": {"bar": "missed, with an error in a change of 13% (15% among films), against a bar of 10% and 69% for predicting no change", "least_change_taken_as_resolved": "17%"}}}, "atoms_in_the_cell": {"Al": 9, "O": 71, "Ta": 23}, "density_g_per_cm3": 6.632, "youngs_modulus_gpa": 99.429, "mean_coordination": 5.25, "mean_bond_length_angstrom": 1.916, "formation_energy_ev_per_atom": -3.05, "static_dielectric_constant": 13.804, "refractive_index": 1.984, "tauc_gap_ev": 4.828, "bulk_modulus_gpa": 77.04, "shear_modulus_gpa": 38.692, "electronic_dielectric_constant": 3.795, "hse06_gap_between_levels_at_gamma_ev": 4.788, "failures": [], "structure_from_the_learned_potential": {"cubic_cell_side_angstrom": 11.163, "positions_angstrom": {"Al": [[3.457, 3.72, 1.674], [9.0, 4.836, 6.403], [11.031, 0.04, 11.002], [9.776, 6.439, 9.009], [0.828, 6.727, 6.555], [5.586, 2.446, 2.997], [4.424, 4.352, 8.927], [2.512, 10.831, 9.625], [9.743, 8.635, 3.476]], "O": [[5.911, 11.069, 6.104], [5.418, 3.799, 10.268], [7.326, 9.667, 0.398], [7.219, 2.035, 7.142], [6.131, 7.314, 5.139], [3.592, 0.201, 7.053], [0.642, 10.235, 1.168], [4.71, 6.05, 8.665], [0.467, 1.12, 3.211], [3.959, 7.761, 10.745], [6.415, 8.287, 9.49], [9.158, 6.423, 7.13], [10.165, 4.244, 1.658], [6.97, 5.279, 3.709], [9.044, 8.134, 8.852], [10.319, 6.645, 10.761], [10.838, 7.763, 2.431], [6.411, 9.334, 3.8], [4.83, 2.99, 7.77], [10.971, 8.25, 6.669], [6.954, 3.223, 1.905], [3.946, 5.333, 1.184], [2.86, 5.968, 4.102], [1.892, 3.168, 1.164], [8.075, 2.602, 10.498], [4.555, 4.496, 5.685], [7.329, 10.891, 8.832], [2.857, 2.522, 5.793], [0.386, 6.636, 4.806], [1.276, 3.62, 3.659], [10.489, 10.178, 3.795], [1.524, 4.88, 6.358], [3.101, 10.628, 0.062], [8.279, 8.64, 2.522], [1.554, 8.999, 3.897], [3.844, 9.519, 5.14], [1.23, 10.432, 6.863], [4.789, 8.578, 7.211], [9.739, 1.459, 8.537], [3.128, 1.298, 9.399], [9.502, 10.375, 7.232], [2.307, 7.651, 6.729], [10.633, 1.154, 5.745], [1.144, 2.15, 7.682], [5.815, 0.82, 11.054], [0.274, 6.012, 8.236], [6.014, 7.212, 2.091], [10.062, 3.8, 7.374], [10.92, 1.597, 0.686], [1.125, 5.904, 1.847], [4.011, 3.431, 3.352], [8.503, 0.186, 2.501], [9.584, 10.373, 10.517], [8.771, 6.085, 2.325], [2.679, 4.055, 8.779], [8.284, 0.342, 5.152], [3.146, 9.374, 8.785], [7.384, 9.201, 6.665], [8.859, 7.849, 4.815], [6.463, 2.704, 4.509], [2.959, 0.181, 2.611], [11.115, 3.688, 9.765], [5.853, 0.675, 2.653], [5.119, 9.71, 1.523], [4.579, 2.38, 1.29], [8.746, 5.016, 9.319], [2.982, 7.909, 2.223], [9.492, 2.518, 3.226], [9.269, 4.594, 4.692], [7.276, 4.68, 6.613], [0.762, 11.091, 9.454]], "Ta": [[0.326, 2.77, 2.057], [10.507, 6.192, 1.346], [2.757, 4.099, 4.781], [1.527, 7.083, 3.418], [4.308, 7.145, 1.288], [6.36, 2.578, 0.105], [8.474, 4.263, 3.063], [9.167, 8.312, 6.76], [0.939, 4.124, 8.052], [2.845, 9.414, 6.783], [1.272, 10.539, 2.846], [7.045, 10.228, 2.19], [6.024, 3.455, 6.163], [9.404, 3.258, 9.232], [5.677, 9.21, 5.571], [7.548, 0.224, 6.955], [8.078, 9.555, 9.866], [11.008, 0.476, 7.458], [7.171, 7.186, 3.598], [9.674, 0.792, 4.04], [4.331, 0.177, 1.205], [4.733, 7.871, 8.997], [3.199, 1.857, 7.621]]}}, "structure_relaxed_by_dft": {"cubic_cell_side_angstrom": 11.153, "positions_angstrom": {"Al": [[3.444, 3.719, 1.671], [8.997, 4.83, 6.392], [11.014, 0.034, 11.001], [9.768, 6.429, 8.996], [0.825, 6.714, 6.551], [5.58, 2.448, 2.997], [4.415, 4.346, 8.92], [2.501, 10.804, 9.622], [9.732, 8.628, 3.468]], "O": [[5.905, 11.081, 6.111], [5.405, 3.793, 10.258], [7.318, 9.637, 0.385], [7.221, 2.061, 7.149], [6.14, 7.318, 5.146], [3.595, 0.177, 7.039], [0.645, 10.226, 1.174], [4.702, 6.038, 8.64], [0.467, 1.113, 3.206], [3.954, 7.755, 10.73], [6.406, 8.284, 9.46], [9.169, 6.412, 7.12], [10.146, 4.249, 1.651], [6.961, 5.266, 3.706], [9.044, 8.117, 8.84], [10.311, 6.645, 10.735], [10.837, 7.769, 2.431], [6.432, 9.356, 3.803], [4.822, 2.989, 7.768], [10.972, 8.249, 6.649], [6.95, 3.227, 1.918], [3.932, 5.333, 1.187], [2.868, 5.972, 4.106], [1.895, 3.149, 1.139], [8.071, 2.596, 10.508], [4.542, 4.505, 5.691], [7.31, 10.904, 8.831], [2.867, 2.506, 5.784], [0.378, 6.61, 4.807], [1.285, 3.611, 3.637], [10.486, 10.161, 3.8], [1.526, 4.863, 6.348], [3.088, 10.614, 0.071], [8.273, 8.628, 2.506], [1.55, 8.987, 3.939], [3.847, 9.508, 5.112], [1.228, 10.421, 6.855], [4.789, 8.606, 7.2], [9.727, 1.463, 8.529], [3.127, 1.281, 9.388], [9.497, 10.354, 7.249], [2.318, 7.62, 6.726], [10.621, 1.155, 5.746], [1.156, 2.146, 7.676], [5.793, 0.807, 11.024], [0.276, 6.008, 8.224], [5.989, 7.214, 2.11], [10.056, 3.794, 7.366], [10.897, 1.594, 0.683], [1.117, 5.881, 1.857], [4.01, 3.436, 3.348], [8.519, 0.184, 2.487], [9.572, 10.367, 10.493], [8.77, 6.099, 2.345], [2.676, 4.051, 8.773], [8.28, 0.352, 5.151], [3.127, 9.351, 8.774], [7.394, 9.213, 6.653], [8.852, 7.84, 4.804], [6.441, 2.696, 4.516], [2.96, 0.198, 2.621], [11.108, 3.683, 9.761], [5.867, 0.685, 2.637], [5.115, 9.702, 1.533], [4.578, 2.376, 1.299], [8.729, 5.014, 9.313], [2.941, 7.921, 2.206], [9.498, 2.52, 3.212], [9.267, 4.584, 4.687], [7.276, 4.691, 6.62], [0.755, 11.075, 9.452]], "Ta": [[0.326, 2.773, 2.054], [10.496, 6.198, 1.336], [2.764, 4.105, 4.789], [1.518, 7.079, 3.419], [4.289, 7.151, 1.292], [6.345, 2.566, 0.11], [8.473, 4.259, 3.051], [9.166, 8.307, 6.758], [0.931, 4.112, 8.049], [2.839, 9.394, 6.757], [1.281, 10.523, 2.856], [7.042, 10.218, 2.178], [6.026, 3.461, 6.167], [9.384, 3.254, 9.235], [5.681, 9.217, 5.561], [7.551, 0.237, 6.954], [8.062, 9.543, 9.84], [10.998, 0.473, 7.454], [7.175, 7.176, 3.598], [9.669, 0.784, 4.021], [4.322, 0.187, 1.203], [4.715, 7.862, 8.977], [3.202, 1.84, 7.608]]}}, "run_times": ["melt and quench on the learned potential PET-MAD-S 1.6 (with VASP's single points, to correct its pressure), 6 runs (97 to 103 atoms): 4,974 to 9,202 s each on 4 vCPUs (AMD EPYC).", "r²SCAN+rVV10 relaxation in VASP, 6 runs (97 to 103 atoms): 317 to 1,463 s each on 16 vCPUs (AMD EPYC, Intel Xeon).", "r²SCAN response to a field in VASP, 4 runs (97 to 103 atoms): 1,115 to 1,754 s each on 16 vCPUs (AMD EPYC, Intel Xeon).", "r²SCAN+rVV10 force constants in VASP, 4 runs (97 to 103 atoms): 601 to 847 s each on 16 vCPUs (AMD EPYC, Intel Xeon).", "r²SCAN+rVV10 elastic constants in VASP, 6 runs (97 to 103 atoms): 662 to 1,397 s each on 16 vCPUs (AMD EPYC, Intel Xeon).", "HSE06 levels in VASP, 4 runs (97 to 103 atoms): 165 to 269 s each on 16 vCPUs (AMD EPYC, Intel Xeon).", "r²SCAN optical spectrum in VASP, 4 runs (97 to 103 atoms): 478 to 1,072 s each on 16 vCPUs (AMD EPYC, Intel Xeon)."]}